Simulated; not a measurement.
{"reaction": "Ru(chd)(CO)3 → Ru(chd)(CO)2 + CO", "what": "Loss of CO from tricarbonyl(1,3-cyclohexadiene)ruthenium as a neutral molecule, in the gas", "ligands": {"chd": "1,3-cyclohexadiene", "CO": "carbonyl"}, "about": "Each species is calculated as one uncharged molecule in vacuum, in its lowest form found, whatever its form in a real solid, liquid or vapour. Molecules are chosen to fill series, and some have never been made.", "series": ["Loss of CO from Ru(CO)3Z (Z neutral) as a neutral molecule, in the gas"], "method": {"program": "The DFT code, in Gaussian basis sets, with all electrons and scalar relativity (X2C).", "structures": "Shapes, conformers and spins were searched with the learned potential OrbMol-v2. The lowest few of each spin were then relaxed in PBE0-D3(BJ), which also gave the harmonic vibrations. That used x2c-TZVPPall on C and H, and the energies' basis on other atoms.", "energies": "Single points on those structures, each with a search for lower electronic states, in x2c-TZVPPall (quadruple zeta from K on) with added diffuse functions, and with no counterpoise correction. Open shells are unrestricted, and so is a singlet where that lowers it. Each species has the spin that is lowest in ωB97M-V, which is the main method. ωB97M(2) is a double hybrid. Its second-order term can fail badly for a partly filled d shell, above all in the first row.", "CCSD(T)": "On restricted Hartree–Fock orbitals, in x2c-TZVPPall, plus MP2's change on going to x2c-QZVPPall with added diffuse functions. Hf to Hg instead have cc-pwCVTZ-PP and cc-pwCVQZ-PP, with core potentials. The valence is correlated, with any shells just under it, and the rest is frozen. It isn't extrapolated to a complete basis.", "thermal_terms": "An ideal gas at 1 bar, of rigid rotors with PBE0-D3(BJ)'s unscaled harmonic vibrations. The entropy of modes under about 100 cm⁻¹ is damped by Grimme's formula. Only one conformer counts, so entropies and free energies of floppy molecules are rough. All the methods share these terms, and the spin–orbit shift.", "charges_and_bond_orders": "Intrinsic charges and spin populations come from the DFT code's own form of intrinsic atomic orbitals, and bond orders are Wiberg–Mayer indices in similar orbitals.", "spin_orbit_coupling": "Its shift is that of self-consistent two-component PBE0, in a triple-zeta basis with spin–orbit core potentials on heavy atoms. A light degenerate radical has its first-order lowering instead, and a free F, Cl or Br atom has its hydride's shift plus that lowering (an atom's from the DFT code's built-in PBE atom)."}, "check_against_measurements": "On 25 measured binding enthalpies of neutral ligands (mostly CO on transition metals, and amines and ethers on group 13), ωB97M-V is off by a mean of 13 kJ/mol (12%), and misses the marks that were set beforehand. Its changes between like molecules are 52% off, and 23 of the 27 clear ones have the right sign. The other methods' mean errors are PBE0-D3(BJ) 14% (a miss), r²SCAN-D4 17% (a miss), ωB97M(2) 27% (a miss), CCSD(T) 9.9% on 18. CCSD(T)'s leaves out 2 cases with a free Cu atom or opposed spins, withheld by a rule made after this check showed that such values can be far off.", "check_of_the_search": "Of 139 random reactions that were searched again, with 2.5 times the effort and other random starts, 0 of 263 species and 2 of 32 saddles came out over 4 kJ/mol lower. The largest fall in a barrier was 41 kJ/mol (13%). The reaction enthalpies moved by a mean of 0.1 kJ/mol (0.04%). That leaves out 1 whose repeat hadn't ended.", "products_less_reactants": {"enthalpy_at_298_K_kJ_per_mol": {"ωB97M-V": 158.8, "PBE0-D3(BJ)": 177.6, "r²SCAN-D4": 182.0, "ωB97M(2)": 172.9, "CCSD(T)": 161.9}, "agreement": "The 5 values agree on its sign. They span 23 kJ/mol, or 15% of ωB97M-V's.", "its_parts_kJ_per_mol": {"ωB97M-V electronic energy": 166.1, "spin–orbit shift": -0.2, "PBE0-D3(BJ) zero-point energy": -10.0, "heating to 298 K": 2.8}, "PBE0-D3(BJ)_entropy_at_298_K_J_per_mol_K": 162, "ωB97M-V_Gibbs_energy_at_1_bar_kJ_per_mol": {"298 K": 110, "500 K": 76, "700 K": 43}, "D3(BJ)_dispersion's_part_of_PBE0's_value_kJ_per_mol": 10.2}, "the_broken_bond_in_PBE0-D3(BJ)": {"ligand": "CO", "distances_Å": {"Ru–C": 1.915}, "bond_order": 0.88, "relaxed_force_constant_N_per_m": 265, "ligand's_intrinsic_charge_e": -0.1, "ligand's_Bader_charge_e": -0.18, "electronic_energy_to_part_the_unrelaxed_fragments_kJ_per_mol": 210, "their_relaxation_afterwards_kJ_per_mol": {"the rest": -24, "the ligand": -2}}, "ceilings_on_the_rate": {"method": "A rough ceiling, as no path was searched: the equilibrium constant, times the rate at which the two products would rejoin if every collision of hard spheres 5 Å across did so, and at most kT/h. A barrier to rejoining, a change of spin or the need to line up makes the real rate lower, perhaps by powers of ten. It's the forward rate alone, in the high-pressure limit, so a small molecule at a reactor's pressure can be far slower, and a surface far faster. The rates aren't checked against measurements, and an error of 10 kJ/mol changes one 8-fold at 300 °C. The methods share their entropies, whose error can be tenfold too, and isn't in the spread.", "200 °C": {"log10_of_the_rate_per_s": {"ωB97M-V": 1.0, "PBE0-D3(BJ)": -1.1, "r²SCAN-D4": -1.6, "ωB97M(2)": -0.6, "CCSD(T)": 0.6}, "spread_across_methods_in_powers_of_ten": 2.6, "in_ωB97M-V": {"set_by": "the products' parting", "ΔH_kJ_per_mol": 158, "log10_of_the_prefactor_of_exp(−ΔH/RT)_per_s": 18.4}}, "300 °C": {"log10_of_the_rate_per_s": {"ωB97M-V": 4.0, "PBE0-D3(BJ)": 2.3, "r²SCAN-D4": 1.9, "ωB97M(2)": 2.7, "CCSD(T)": 3.7}, "spread_across_methods_in_powers_of_ten": 2.1, "in_ωB97M-V": {"set_by": "the products' parting", "ΔH_kJ_per_mol": 157, "log10_of_the_prefactor_of_exp(−ΔH/RT)_per_s": 18.3}}, "400 °C": {"log10_of_the_rate_per_s": {"ωB97M-V": 6.1, "PBE0-D3(BJ)": 4.7, "r²SCAN-D4": 4.3, "ωB97M(2)": 5.0, "CCSD(T)": 5.9}, "spread_across_methods_in_powers_of_ten": 1.8, "in_ωB97M-V": {"set_by": "the products' parting", "ΔH_kJ_per_mol": 156, "log10_of_the_prefactor_of_exp(−ΔH/RT)_per_s": 18.2}}}, "species": [{"species": "Ru(chd)(CO)3", "name": "tricarbonyl(1,3-cyclohexadiene)ruthenium", "formula": "C9H8O3Ru", "spin": "singlet", "spins_tried": ["singlet", "triplet"], "starts_relaxed": {"by the learned potential": 30, "by DFT, until clearly higher": 3}, "in_PBE0-D3(BJ)": {"bonds_to_the_centre": [{"ligand": "chd", "count": 1, "binds": "by 4 of its 4 possible donor atoms", "distances_Å": {"Ru–C": [2.178, 2.179, 2.203, 2.203]}, "sum_of_those_bonds'_orders": 1.49, "ligand's_intrinsic_charge_e": -0.35}, {"ligand": "CO", "count": 3, "distances_Å": {"Ru–C": 1.906}, "bond_order": 0.85, "relaxed_force_constant_N_per_m": 286, "ligand's_intrinsic_charge_e": -0.09}], "angles_degrees": {"C–Ru–C": [93, 98], "C–Ru–chd": [118, 122]}, "centre's_charge_e": {"intrinsic": 0.64, "Bader": 0.76}, "dipole_moment_D": 2.65, "highest_filled_level_eV": -6.57, "orbital_gap_eV": 5.84, "zero_point_energy_kJ_per_mol": 396.4, "entropy_at_298_K_J_per_mol_K": 462, "strongest_harmonic_infrared_bands_[cm⁻¹,km/mol]": [[537, 64], [556, 79], [2092, 1921], [2157, 663], [3038, 85]], "atoms_Å": "Ru 0.000 0.000 0.000; C -2.637 1.335 -0.861; C -1.546 2.249 -1.422; C -0.248 1.495 -1.599; C -0.271 0.177 -2.155; C -1.277 -0.666 -1.634; C -2.108 -0.063 -0.638; H -3.492 1.290 -1.545; H -3.022 1.727 0.082; H -1.853 2.669 -2.387; H -1.378 3.100 -0.760; H 0.608 2.108 -1.863; H 0.482 -0.197 -2.836; H -1.328 -1.714 -1.900; H -2.781 -0.732 -0.111; C -0.269 1.214 1.445; O -0.478 1.973 2.269; C 1.915 0.025 -0.026; O 3.053 0.069 -0.063; C -0.065 -1.634 0.997; O -0.139 -2.605 1.589"}}, {"species": "Ru(chd)(CO)2", "name": "dicarbonyl(1,3-cyclohexadiene)ruthenium", "formula": "C8H8O2Ru", "spin": "singlet", "spins_tried": ["singlet", "triplet"], "starts_relaxed": {"by the learned potential": 30, "by DFT, until clearly higher": 4}, "in_PBE0-D3(BJ)": {"bonds_to_the_centre": [{"ligand": "chd", "count": 1, "binds": "by 4 of its 4 possible donor atoms", "distances_Å": {"Ru–C": [2.087, 2.149, 2.196, 2.255]}, "sum_of_those_bonds'_orders": 1.73, "ligand's_intrinsic_charge_e": -0.27}, {"ligand": "CO", "count": 1, "distances_Å": {"Ru–C": 1.874}, "bond_order": 1.06, "relaxed_force_constant_N_per_m": 291, "ligand's_intrinsic_charge_e": -0.11}, {"ligand": "CO", "count": 1, "distances_Å": {"Ru–C": 1.887}, "bond_order": 1.01, "relaxed_force_constant_N_per_m": 298, "ligand's_intrinsic_charge_e": -0.12}], "angles_degrees": {"C–Ru–C": [95], "C–Ru–chd": [124, 125]}, "centre's_charge_e": {"intrinsic": 0.5, "Bader": 0.66}, "dipole_moment_D": 2.94, "highest_filled_level_eV": -6.39, "orbital_gap_eV": 4.1, "zero_point_energy_kJ_per_mol": 373.0, "entropy_at_298_K_J_per_mol_K": 426, "strongest_harmonic_infrared_bands_[cm⁻¹,km/mol]": [[508, 44], [588, 47], [2054, 1140], [2107, 870], [3036, 67]], "atoms_Å": "Ru 0.000 0.000 0.000; C -1.580 -1.197 -2.203; C -1.974 -2.053 -0.992; C -0.879 -2.076 0.052; C 0.473 -2.116 -0.348; C 0.856 -1.328 -1.456; C -0.234 -0.549 -2.000; H -2.323 -0.417 -2.381; H -1.547 -1.802 -3.116; H -2.894 -1.680 -0.541; H -2.184 -3.081 -1.309; H -1.127 -2.560 0.991; H 1.232 -2.580 0.275; H 1.880 -1.266 -1.797; H 0.030 0.191 -2.749; C 0.885 1.588 -0.457; O 1.417 2.546 -0.788; C -1.595 0.849 0.542; O -2.627 1.316 0.710"}}, {"species": "CO", "name": "carbon monoxide", "formula": "CO", "smiles": "[C-]#[O+]", "spin": "singlet"}], "run_times": ["search over shapes, conformers and spins, with the learned potential OrbMol-v2, 3 runs (2 to 21 atoms): 11 to 258 s each on 4 vCPUs (AMD EPYC, Intel Xeon).", "PBE0-D3(BJ) relaxations and vibrations, in the DFT code (21 atoms): 360 s on 16 vCPUs (AMD EPYC).", "single points in four functionals, with PBE0's charges and bond orders, in the DFT code (21 atoms): 139 s on 16 vCPUs (AMD EPYC).", "PBE0-D3(BJ) relaxations and vibrations, in the DFT code (19 atoms): 984 s on 8 vCPUs (AMD EPYC).", "single points in four functionals, with PBE0's charges and bond orders, in the DFT code (19 atoms): 412 s on 8 vCPUs (AMD EPYC).", "PBE0-D3(BJ) relaxations and vibrations, in the DFT code (2 atoms): 6 s on 4 vCPUs (AMD EPYC).", "single points in four functionals, with PBE0's charges and bond orders, in the DFT code (2 atoms): 9 s on 4 vCPUs (AMD EPYC).", "PBE0 single points without and with spin–orbit coupling, in the DFT code, 2 runs (19 to 21 atoms): 15 to 18 s each on 8 vCPUs (AMD EPYC).", "CCSD(T) in a triple-zeta basis, and MP2 in a quadruple-zeta one, in the DFT code, 2 runs (19 to 21 atoms): 27 to 39 s each on one H200.", "PBE0 single points without and with spin–orbit coupling, in the DFT code (2 atoms): 3 s on 4 vCPUs (AMD EPYC).", "CCSD(T) in a triple-zeta basis, and MP2 in a quadruple-zeta one, in the DFT code (2 atoms): 3 s on 4 vCPUs (AMD EPYC).", "PBE0-D3(BJ) single points of the two unrelaxed fragments, in the DFT code (19 atoms): 24 s on 8 vCPUs (AMD EPYC)."]}